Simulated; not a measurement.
{"formula": "K2UB2O7", "space_group": "C2/c", "property": "effective masses", "method": {"name": "r²SCAN without spin–orbit coupling or phonons, as the bare bands' conductivity masses, averaged over each edge's carriers at 300 K", "program": "The DFT code and BoltzTraP2 26.3.1"}, "notes": ["A carrier's mass is the harmonic mean over directions.", "The distance to the next band is the least at one k-point, among the states within 0.1 eV of the edge.", "Values are capped at 50 mₑ. A heavier mass is only rough, and the interpolation's noise can make it far too light.", "In reality an actinide's 5f bands are much changed by spin–orbit coupling and by correlation, which are left out, so the figures for any edge that is made of them are only a rough guide.", "Coordinates of k are in the reciprocal axes of the conventional cell.", "The remaining notes are on the crystal's structure and ground state.", "Where empty 5f levels set the gap, that in r²SCAN can be far narrower than a hybrid functional's, and we haven't tested it against measurement.", "With spin–orbit coupling a gap in r²SCAN is usually too narrow, so it needn't be nearer the real one than the gap without."], "caution": "Some of these results are doubtful; see the notes after them.", "values": {"electron_mass_mₑ": "over 50", "electron_masses_by_direction_mₑ": {"along b": "over 50", "at 4° from [101]": "over 50", "at 4° from [10−1]": "over 50"}, "electron_density_of_states_mass_mₑ": "over 50", "conduction_bottom_at": "zone-boundary point k = (0.5, 0.5, −0.5)", "distance_to_the_next_conduction_band_eV": 0.0, "hole_mass_mₑ": 3.1, "hole_masses_by_direction_mₑ": {"along b": 1.5, "at 5° from [101]": 4.0, "at 5° from [10−1]": 19}, "hole_density_of_states_mass_mₑ": 3.8, "effective_density_of_valence_states_at_300_K_per_cm3": 1.9e+20, "valence_top_at": "Γ", "distance_to_the_next_valence_band_eV": 0.0}, "structure": {"cell": {"a": 12.169, "b": 5.169, "c": 12.236, "beta": 112.71}, "sites": [["K", "8f", 0.1026, 0.2243, 0.6585], ["U", "4c", 0.25, 0.25, 0], ["B", "8f", 0.0777, 0.2511, 0.3578], ["O", "4e", 0, 0.1452, 0.25], ["O", "8f", 0.1063, 0.4949, 0.8681], ["O", "8f", 0.1211, 0.0787, 0.4492], ["O", "8f", 0.2003, 0.3273, 0.1209]], "relaxed_in": "r²SCAN", "starting_structure": "a calculated one from the Open Quantum Materials Database"}, "ground_state": {"method": "r²SCAN", "program": "dft", "energy_above_hull_meV_per_atom": 0, "magnetic_order": "none"}, "notes_on_the_results": {"notes": ["The conduction band comes within 0.02 eV of its bottom at Γ too.", "Electrons, whose edge lies at the zone-boundary point k = (0.5, 0.5, −0.5): 4400 mₑ along b, 5300 at 4° from [101] and 40000 at 4° from [10−1], with a harmonic mean of 6800. Their band comes within 0.02 eV of that edge at Γ, where the gap counts as direct. Their density-of-states mass, with all bands and valleys, is 54 mₑ. Two bands meet at the edge, to within 5 meV.", "A check of the slopes at some points suggests that the interpolation makes the electrons about 10% too heavy."], "on_the_method": {"known_error": "We have no test on bands as narrow as its electrons' and holes', whose masses depend strongly on the functional, and whose real carriers often hop as small polarons."}}, "run_times": {"this_property": ["r²SCAN single point with band energies, 5 runs (24 atoms, 30 k-points): from 5 s (bands at 19 k-points) to 51 s (bands at 320 k-points) on 16 vCPUs, summing to 1.8 min.", "BoltzTraP2, band interpolation and Boltzmann transport (24 atoms, 8 bands, 248 irreducible k-points): 5 s on 4 vCPUs (AMD EPYC).", "Together these used 30 vCPU-minutes."]}}